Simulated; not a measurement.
{"formula": "Ac(SH)S", "space_group": "P2_1/c", "property": "relaxed structure and formation energy", "method": {"name": "r²SCAN+rVV10", "program": "dft", "known_error": "On compounds with a large volume per atom in our tests, it missed measured formation enthalpies by 0.06 eV per atom and volumes by 1.7% on average."}, "notes": ["The values with spin–orbit coupling rest on a further run, with no atom moved. All the others leave it out.", "The hull is built from a list of measured and predicted phases of these elements, in the same method. Most of those were relaxed by a learned potential and then loosely by DFT, which in a few left the potential's cell as it was.", "The formation energy leaves out zero-point energy, which matters with so much hydrogen.", "A label such as S1 counts that element's sites, in the structure's order.", "The formation energy is relative to fcc Ac, H₂ molecules and orthorhombic S₈.", "Our list of phases has no other structure of this formula, so none was compared.", "Actinium has no stable isotope, so this crystal is radioactive.", "The gap in r²SCAN+rVV10 is typically 20 to 30% too narrow, by our tests."], "structure": {"cell": {"a": 7.371, "b": 9.446, "c": 5.864, "beta": 102.28}, "sites": [["Ac", "4e", 0.2168, 0.091, 0.3014], ["H", "4e", 0.3428, 0.726, 0.8584], ["S", "4e", 0.0924, 0.1095, 0.7715], ["S", "4e", 0.4741, 0.6562, 0.7732]], "relaxed_in": "r²SCAN+rVV10", "before_relaxation": {"source": "a calculated one from the Alexandria database", "space_group": "P2_1/c", "cell": {"a": 7.917, "b": 9.382, "c": 5.843, "beta": 107.08}, "sites": [["Ac", "4e", 0.2062, 0.0825, 0.326], ["H", "4e", 0.4031, 0.7269, 0.9104], ["S", "4e", 0.0951, 0.1131, 0.7835], ["S", "4e", 0.4647, 0.6437, 0.7594]]}}, "values": {"formation_energy_eV_per_atom": -1.575, "energy_above_hull_meV_per_atom": 89, "cohesive_energy_eV_per_atom": 4.66, "band_gap_eV": 2.77, "gap_is_direct": false, "least_direct_gap_eV": 2.82, "density_g_per_cm3": 4.86, "volume_Å3_per_atom": 24.93, "magnetic_order": "none", "formation_energy_with_spin_orbit_eV_per_atom": -1.571, "band_gap_with_spin_orbit_eV": 2.77, "least_direct_gap_with_spin_orbit_eV": 2.8, "dimensions_of_bonding": 3, "is_polar": false, "nearest_neighbours_Å": {"H–S": 1.35, "Ac–S": 2.92}, "neighbours": {"Ac": "7 S at 2.92 to 3.39 Å", "H": "1 S at 1.35 Å, facing 1 S at 2.66 Å (S–H···S 113°)", "S1": "4 Ac at 2.92 to 3.09 Å", "S2": "1 H at 1.35 Å and 3 Ac (1 at 3.03, 1 at 3.06 and 1 at 3.39 Å)"}, "lowest_mixture_of_other_formulas": [{"formula": "Ac2S3", "space_group": "Pnma", "share_of_atoms": 0.625, "formation_energy_eV_per_atom": -2.557, "structure_is_by_analogy": true}, {"formula": "H2S", "space_group": "Pbcm", "share_of_atoms": 0.375, "formation_energy_eV_per_atom": -0.175, "structure_is_from": "the Materials Project"}], "energy_above_that_mixture_meV_per_atom": 89}, "notes_on_the_results": {"notes": ["DFT reaches this structure both by itself and after a learned potential has taken the relaxation's first steps. No distortion of lower symmetry was looked for, except any that an order of spins or orbitals brings, so the crystal may be unstable against one.", "Through its 7 S, Ac shares faces with 2 Ac, edges with 3 Ac, and corners with 6 Ac.", "No moments survive from a start with parallel spins.", "The band gap is indirect, from a point near k = (0.38, 0.06, 0.06) to Γ. The least direct gap lies at Γ. Here k is in the reciprocal axes of the conventional cell."]}, "run_times": {"relaxation_and_ground_state": ["The learned potential PET-MAD, first guess at the structure, which DFT may not use (16 atoms): 8 s on 4 vCPUs (AMD EPYC).", "r²SCAN+rVV10 single point, 3 runs (16 atoms): from 33 s (20 k-points) to 2.0 min (24 k-points, spin-polarised) on 4 vCPUs (Intel Xeon), summing to 4.4 min.", "r²SCAN+rVV10 single point (16 atoms, 96 k-points): 14 s on 16 vCPUs (Intel Xeon).", "r²SCAN+rVV10 relaxation, 4 runs (16 atoms): from 16 s (20 k-points, 2 steps) to 2.7 min (20 k-points, 14 steps) on 16 vCPUs (Intel Xeon), summing to 7.1 min.", "r²SCAN+rVV10 single point with band energies, 2 runs (16 atoms, 24 k-points): 16 s (bands at 79 k-points) and 17 s (bands at 24 k-points) on 16 vCPUs (Intel Xeon).", "r²SCAN+rVV10+SOC single point with band energies (16 atoms, 20 k-points, bands at 15 k-points): 2.4 min on 16 vCPUs (Intel Xeon).", "Together these used 3.0 vCPU-hours."]}}